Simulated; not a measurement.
{"property": "migration barrier of a dopant or an impurity", "host": "Ru", "host_structure": "hcp", "guest": "N", "defect": "interstitial N", "definition": "The highest point of the lowest path that was found on which the guest can travel without end in at least one direction, counted from the defect's lowest form (a form is a relaxed local minimum). As for diffusion in equilibrium, the path needn't pass through that form, though a guest that starts there has to get out of it first. The guest may take a host atom's site while that atom stays beside it (within 3.3 Å for the lowest form, unless the path has a lower one, and about 4.7 Å on the way). It leaves out the energy to form the defect, and any trapping at others.", "method": "Plane-wave PAW DFT in our DFT code, on the host's r²SCAN lattice, with the supercell fixed and all atoms free. Forms were relaxed from many starts and joined by climbing-image elastic bands, in r²SCAN at 420 eV, in 96 sites with 2×2×2 k-points. In all it took 17 relaxations and 14 bands in r²SCAN. r²SCAN's barrier is from single points on the deciding structures, at 520 eV with 4×4×4 k-points. It has no spin polarisation. There is no zero-point, thermal, spin–orbit or added dispersion term.", "known_errors": "r²SCAN missed 13 measured barriers of H, C, N and O in elemental metals by 0.18 eV on average (at worst 0.60 too high). No compound was checked. The search can miss a lower form or path. A second one, with other random starts and twice the effort, moved 3 of 97 barriers by over 0.1 eV. VASP, on the same structures, came within 0.02 eV of 18 r²SCAN barriers of closed-shell defects in hosts with a gap, on average, and 0.11 at worst.", "migration_barrier_eV": {"r2SCAN": 0.99}, "r2SCAN_barrier_is_for_travel": "along [0 0 1]", "directions": {"about": "These are r²SCAN's as relaxed, and those by extent count from form A. Directions and planes are in the conventional cell, and stand for their equivalents, which together may span more dimensions than one path does. All but the lowest had a lighter search, and so are upper bounds.", "r2SCAN_barriers_by_extent_of_travel_eV": {"along [0 0 1]": 0.94, "in all three dimensions": 1.08}}, "path": {"about": "Structures and energies here are r²SCAN's as relaxed, before the final single points, and energies count from form A. A letter stands for all of a form's copies by symmetry, and a hop may be taken either way. Up to five of the lowest forms are listed, with those on the path. Other atoms than those named may lie well off their sites.", "forms": {"A": {"r2SCAN_energy_eV": 0.0, "is": "N between the sites. Nearest to the guest are 6 Ru at 2.01 Å."}, "B": {"r2SCAN_energy_eV": 0.06, "is": "N between the sites. Nearest to the guest are 4 Ru at 1.84 to 1.88 Å."}}, "hops": [{"hop": 1, "between": ["A", "A"], "largest_moves": "N by 2.1 Å", "r2SCAN_energies_along_it_eV": [0.0, 0.33, 0.94, 0.62, 0.12, 0.0], "is_the_highest": true}], "a_sequence_of_hops_that_repeats": [1], "at_the_highest_saddle": "Nearest to the guest are 3 Ru at 1.81 to 1.82 Å."}, "r2SCAN_as_relaxed_by_sites_in_the_supercell_eV": {"96": 0.94}, "structures": {"about": "The cells are the host's r²SCAN ones. The atoms are those within 4.5 Å of the guest, in Å from it, as r²SCAN relaxed them. The saddle needn't lie beside the lowest form.", "space_group": "P6_3/mmc (194)", "conventional_cell_ang": [[2.704, 0.0, 0.0], [-1.352, 2.342, 0.0], [0.0, 0.0, 4.261]], "supercell_ang": [[10.817, 0.0, 0.0], [-5.408, 9.368, 0.0], [0.0, 0.0, 12.784]], "lowest_form": ["N 0.00 0.00 0.00", "Ru 0.00 1.68 -1.10", "Ru -1.46 -0.84 -1.10", "Ru 1.46 -0.84 -1.09", "Ru 0.00 -1.68 1.11", "Ru 1.45 0.84 1.11", "Ru -1.46 0.84 1.10", "Ru -2.74 1.58 -1.09", "Ru 2.74 1.58 -1.08", "Ru 0.00 -3.17 -1.08", "Ru 2.74 -1.58 1.10", "Ru 0.00 3.17 1.10", "Ru -2.74 -1.58 1.10", "Ru 1.35 0.78 -3.21", "Ru 0.00 -1.57 -3.21", "Ru -1.36 0.79 -3.21", "Ru -1.36 -0.79 3.22", "Ru 0.00 1.57 3.22", "Ru 1.36 -0.79 3.22", "Ru -1.34 3.89 -1.06", "Ru -4.04 -0.79 -1.06", "Ru 1.34 3.89 -1.06", "Ru -2.70 -3.11 -1.06", "Ru 4.04 0.79 1.07", "Ru 1.34 -3.89 1.07", "Ru 4.05 -0.79 -1.06", "Ru 2.70 -3.11 -1.06", "Ru 2.70 3.11 1.07", "Ru -1.34 -3.89 1.07", "Ru -2.70 3.11 1.07", "Ru -4.05 0.79 1.07", "Ru 2.71 -1.56 -3.22", "Ru 0.00 3.14 -3.22", "Ru -2.72 -1.57 -3.22", "Ru -2.71 1.56 3.23"], "highest_saddle": ["N 0.00 0.00 0.00", "Ru 1.57 -0.91 0.00", "Ru 0.00 1.82 0.00", "Ru -1.57 -0.91 0.00", "Ru 1.37 0.80 -2.14", "Ru -0.01 -1.58 -2.14", "Ru 1.37 0.80 2.14", "Ru -0.01 -1.58 2.14", "Ru -1.38 0.80 -2.14", "Ru -1.38 0.80 2.14", "Ru 2.74 1.59 0.00", "Ru 0.00 -3.17 0.00", "Ru -2.75 1.59 0.00", "Ru 2.73 -1.57 -2.16", "Ru 2.73 -1.57 2.16", "Ru -0.01 3.16 2.16", "Ru -0.01 3.16 -2.16", "Ru -2.74 -1.57 -2.16", "Ru -2.74 -1.57 2.16", "Ru 1.37 3.93 0.00", "Ru -2.72 -3.15 0.00", "Ru 4.09 -0.78 0.00", "Ru 2.72 -3.15 0.00", "Ru -1.37 3.93 0.00", "Ru -4.09 -0.78 0.00"]}, "warnings_in_any_run_including_those_set_aside": {"cutoff_below_recommended": "The cutoff of 420 eV is below the recommended 500 eV.", "neb_end_point": "The last end point is at least 0.028 eV higher than another geometry on the same side of the energy maximum, so the barrier from this end point is underestimated."}, "run_times": ["a stretch of the search, which is many r²SCAN relaxations and elastic bands, in our DFT code, 3 runs (97 atoms): 653 to 6,530 s each on 16 vCPUs (AMD EPYC).", "r²SCAN single point, at the higher cutoff and on the finer mesh, in our DFT code, 4 runs (97 atoms): 237 to 299 s each on 16 vCPUs (AMD EPYC)."]}